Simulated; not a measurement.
{"formula": "MgBe2S3", "space_group": "Cc", "property": "effective masses", "method": {"name": "r²SCAN without spin–orbit coupling or phonons, as the bare bands' conductivity masses, averaged over each edge's carriers at 300 K", "program": "The DFT code and BoltzTraP2 26.3.1", "known_error": "In our tests against HSE06 with spin–orbit coupling, r²SCAN's mean masses were 8% off for the electrons of 12 semiconductors and 13% off for the holes of nine, which were mostly too light."}, "notes": ["A carrier's mass is the harmonic mean over directions.", "The distance to the next band is the least at one k-point, among the states within 0.1 eV of the edge.", "Coordinates of k are in the reciprocal axes of the conventional cell.", "The remaining notes are on the crystal's structure and ground state.", "The gap in r²SCAN is typically 20 to 30% too narrow, by our tests."], "structure": {"cell": {"a": 6.264, "b": 10.977, "c": 6.203, "beta": 108.31}, "sites": [["Mg", "4a", 0, 0.0883, 0], ["Be", "4a", 0.0028, 0.4168, 0.994], ["Be", "4a", 0.4956, 0.243, 0.9931], ["S", "4a", 0.3538, 0.3978, 0.0944], ["S", "4a", 0.3583, 0.2302, 0.627], ["S", "4a", 0.4072, 0.0803, 0.1303]], "relaxed_in": "r²SCAN", "starting_structure": "a calculated one from the Alexandria database"}, "values": {"electron_mass_mₑ": 0.41, "electron_masses_by_direction_mₑ": {"along [101]": 0.35, "along b": 0.37, "at 2° from [10−1]": 0.57}, "electron_density_of_states_mass_mₑ": 0.41, "effective_density_of_conduction_states_at_300_K_per_cm3": 6.7e+18, "conduction_bottom_at": "zone-boundary point k = (0, 1, 0)", "distance_to_the_next_conduction_band_eV": 1.83, "hole_mass_mₑ": 0.95, "hole_masses_by_direction_mₑ": {"normal to the ab plane": 0.45, "along a": 1.9, "along b": 2.4}, "hole_density_of_states_mass_mₑ": 1.6, "effective_density_of_valence_states_at_300_K_per_cm3": 5.2e+19, "valence_top_at": "Γ", "distance_to_the_next_valence_band_eV": 0.02}, "ground_state": {"method": "r²SCAN", "program": "dft", "energy_above_hull_meV_per_atom": 66, "magnetic_order": "none"}, "run_times": {"this_property": ["r²SCAN single point with band energies, 5 runs (12 atoms, 60 k-points): from 8 s (bands at 88 k-points) to 23 s (bands at 320 k-points) on 16 vCPUs (AMD EPYC), summing to 82 s.", "BoltzTraP2, band interpolation and Boltzmann transport (12 atoms, 4 bands, 607 irreducible k-points): 9 s on 4 vCPUs (Intel Xeon).", "Together these used 22 vCPU-minutes."]}}